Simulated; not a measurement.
{"formula": "NiPtHfO6", "space_group": "P4_2nm", "property": "lattice thermal conductivity", "of": {"temperature_K": 300}, "method": {"name": "the phonons' Boltzmann equation with three-phonon, four-phonon and isotope scattering but none by spins, and wave-like tunnelling between branches, on forces from r²SCAN+U", "program": "The DFT code, phono3py 4.13 and FourPhonon 1.3, with our own scripts for the force constants", "known_error": "In our test of r²SCAN near 300 K on 44 crystals that are bonded in three dimensions, it lay typically 13% above single crystals' measured values and 50% above polycrystals', and one in ten was off by a factor of 2. None of those was a metal or a magnet, or held hydrogen."}, "notes": ["Ni and Pt are ordered here on sites with like surroundings, over which a real sample may mix them at random. The conductivity is the ordered model's. Scattering by disorder is left out, so the disordered alloy's may be several times lower, above all where it mixes unlike masses.", "The conductivity is a mean over directions, for the perfect lattice as it is at 0 K, whether or not that survives to this temperature.", "The force constants were fitted to the forces in 40 randomly displaced supercells, without the long-range forces of Born charges, for which the crystal's gap in r²SCAN+U is too narrow.", "The forces are those of the antiferromagnetic state that was calculated, at 0 K. Heat that the spins carry is left out, and so is their scattering of phonons. That scattering would lower the lattice's part, above all where the spins are disordered. In our test at 300 K, MnF₂, MnO and MnTe, and NiO and Fe₂O₃ with a U, came out at 0.7 to 1.4 times their measured conductivities, but Cr₂O₃ at 3.4 times.", "The strongest bonds set the cubic forces' share, which says little of a loosely held atom.", "The carriers' medians are weighted by the heat that each mode carries, and that of the free path needn't be the product of the other two. These medians follow whichever modes still carry the heat, so more scattering can raise them.", "Branches are counted from the lowest at each wavevector.", "The phonons' mesh has 405 wavevectors, and a listed mode's share of the heat is that of all its equivalent wavevectors together. The modes nearest Γ also stand for the longer waves that the mesh misses, so their shares, and those of the lowest frequencies, depend on the mesh.", "Tunnelling between branches is in the conductivity, and is left out of the shares of the heat and of the medians.", "The heat capacity and the diffusivity too are the vibrations' alone.", "Wavevectors q are in the reciprocal axes of the conventional cell.", "The values leave out spin–orbit coupling.", "The remaining notes are on the crystal's structure and ground state.", "With spin–orbit coupling a gap in r²SCAN+U is usually too narrow, so it needn't be nearer the real one than the gap without.", "The magnetic orders were compared without spin–orbit coupling, which is strong on Pt, and can change which is lowest.", "r²SCAN+U can choose the wrong magnetic order, or give one to a crystal that really has none."], "caution": "The crystal's structure or ground state is in some doubt; see the notes after the results.", "values": {"conductivity_W_per_m_K": 6.8, "conductivity_by_axis_W_per_m_K": {"a": 7.0, "b": 7.0, "c": 6.4}, "isotopically_pure_conductivity_W_per_m_K": 6.8, "conductivity_in_100_nm_grains_W_per_m_K": 4.3, "conductivity_by_axis_within_one_100_nm_grain_W_per_m_K": {"a": 4.8, "b": 4.8, "c": 3.4}, "frequency_below_which_heat_is_carried_in_100_nm_grains_cm-1": {"50%": 76, "90%": 191}, "percent_of_heat_by_the_lowest_three_branches_in_100_nm_grains": 52, "lattice_thermal_diffusivity_mm2_per_s": 2.4, "isochoric_heat_capacity_MJ_per_m3_K": 2.82, "heat_carriers": {"median_free_path_nm": 47, "median_speed_km_per_s": 2.5, "median_lifetime_ps": 17, "percent_of_heat_capacity_that_carries_half_the_heat": 0.76}, "frequency_below_which_heat_is_carried_cm-1": {"50%": 58, "90%": 157}, "percent_of_heat_by_frequency_cm-1": {"0 to 25": 10, "25 to 50": 34, "50 to 75": 19, "75 to 100": 15, "100 to 125": 8, "125 to 150": 3, "150 to 175": 3, "175 to 200": 2, "200 to 225": 1, "225 to 250": 1, "over 250": 5}, "percent_of_heat_by_branch": {"1": 27, "2": 18, "3": 21, "4": 6, "5": 9, "6": 4, "7 to 54": 15}, "modes_that_carry_the_most_heat": [{"branch": 3, "at": "q = (1/9, 0, 1/5)", "equivalent_wavevectors": 8, "frequency_cm-1": 58, "speed_km_per_s": 5.2, "lifetime_ps": 19, "percent_of_heat": 5.0}, {"branch": 3, "at": "q = (0, 0, 1/5)", "equivalent_wavevectors": 2, "frequency_cm-1": 43, "speed_km_per_s": 5.9, "lifetime_ps": 53, "percent_of_heat": 4.7}, {"branch": 3, "at": "q = (1/9, 0, 0)", "equivalent_wavevectors": 4, "frequency_cm-1": 38, "speed_km_per_s": 4.7, "lifetime_ps": 29, "percent_of_heat": 3.8}, {"branch": 2, "at": "q = (1/9, 0, 1/5)", "equivalent_wavevectors": 8, "frequency_cm-1": 39, "speed_km_per_s": 3.6, "lifetime_ps": 30, "percent_of_heat": 3.8}, {"branch": 1, "at": "q = (1/9, 0, 0)", "equivalent_wavevectors": 4, "frequency_cm-1": 24, "speed_km_per_s": 2.9, "lifetime_ps": 74, "percent_of_heat": 3.8}, {"branch": 1, "at": "q = (1/9, 0, 1/5)", "equivalent_wavevectors": 8, "frequency_cm-1": 29, "speed_km_per_s": 2.6, "lifetime_ps": 50, "percent_of_heat": 3.4}, {"branch": 2, "at": "q = (1/9, 0, 0)", "equivalent_wavevectors": 4, "frequency_cm-1": 33, "speed_km_per_s": 4.0, "lifetime_ps": 28, "percent_of_heat": 2.8}, {"branch": 1, "at": "q = (1/9, 1/9, 1/5)", "equivalent_wavevectors": 8, "frequency_cm-1": 30, "speed_km_per_s": 2.4, "lifetime_ps": 50, "percent_of_heat": 2.7}], "heat_capacity_weighted_anharmonic_linewidth_percent_of_frequency": 1.4, "cubic_forces_at_classical_thermal_displacements_percent_of_harmonic": 15, "four_phonon_percent_of_heat_carrying_phonons_scattering": 6, "tunnelling_percent_of_conductivity": 4}, "structure": {"cell": {"a": 4.652, "c": 9.34}, "sites": [["Ni", "2a", 0, 0, 0], ["Pt", "2a", 0, 0, 0.3356], ["Hf", "2a", 0, 0, 0.6661], ["O", "4c", 0.1886, 0.1886, 0.1727], ["O", "4c", 0.1979, 0.1979, 0.4954], ["O", "4c", 0.2088, 0.2088, 0.8342]], "relaxed_in": "r²SCAN+U (U = 2.4 eV on Ni)", "starting_structure": "a calculated one from the Alexandria database"}, "ground_state": {"method": "r²SCAN+U", "program": "dft", "energy_above_hull_meV_per_atom": 128, "magnetic_order": "antiferromagnetic"}, "notes_on_the_results": {"notes": ["The conductivity would be 7% higher without four-phonon scattering, and unchanged in the relaxation-time approximation.", "Our own correction for the longest sound waves, which phono3py's mesh samples poorly, gives 15% of the conductivity.", "The grains' walls are taken to scatter every phonon. The conductivity in grains includes 0.24 W/(m K) of tunnelling, which was calculated again with the walls' scattering added to the modes' widths. The values by axis within one grain include tunnelling.", "Tunnelling isn't calculated again for the mean values without four-phonon scattering and with one isotope of each element, but is held at 0.24 W/(m K).", "By the fitted force constants, the lowest optical mode at Γ is 70 cm⁻¹, moving the atoms mostly perpendicular to c, with 73% of its kinetic energy on Hf and 19% on Pt; and the lowest mode of the waves that double the cell, at Z, is 47 cm⁻¹, moving the atoms mostly perpendicular to c, with 52% of its kinetic energy on Hf, 29% on Pt and 12% on O. A mode can be low because its atoms are heavy, so these shares needn't show which atom is held most loosely.", "A separate calculation of its harmonic spectrum, by frozen waves, found no imaginary mode at its own wavevectors.", "The remaining notes are on the crystal's structure and ground state.", "The crystal has moments on Pt, which has no U, and in our tests on such compounds so narrow a gap in r²SCAN+U was typically a seventh of HSE06's."]}, "run_times": {"this_property": ["Drawing of randomly displaced supercells: 4 s on 4 vCPUs (AMD EPYC).", "r²SCAN+U single point, 42 runs (spin-polarised): from 2.5 min (108 atoms, 18 k-points) to 17 min (180 atoms, 16 k-points) on 16 vCPUs, summing to 5.5 h.", "r²SCAN+U single point, 2 runs (180 atoms, 48 k-points, spin-polarised): 22 to 27 min each on 32 vCPUs.", "phono3py and FourPhonon, phonon Boltzmann transport with three-phonon scattering and randomly sampled four-phonon processes, after a fit of force constants to given forces (18 atoms, 405 three-phonon q-points): 2.6 min on 16 vCPUs (Intel Xeon).", "Together these used 114 vCPU-hours."]}}